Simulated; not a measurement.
{"formula": "MgZn2N2", "space_group": "P-3m1", "property": "Seebeck coefficient against doping and temperature", "of": {"carriers": "electrons"}, "method": {"name": "Boltzmann equation at a constant relaxation time, on HSE06's bands with spin–orbit coupling, as our own script fitted them to its levels and r²SCAN's", "program": "The DFT code and BoltzTraP2 26.3.1", "known_error": "In our tests on 16 doped crystals with gaps under 1 eV in r²SCAN, it missed 66 measured coefficients by 20 μV/K in the median, and nine in ten by under 70."}, "notes": ["BoltzTraP2 interpolated the bands from 136 k-points that symmetry leaves distinct, and misses further points near the edges by about 2 meV.", "Each mass is that of one parabolic band with as many electrons and the same conductivity or Seebeck coefficient.", "The values without an axis are for grains of all orientations side by side.", "While one sign of carrier conducts, the coefficient depends on how the relaxation time changes with energy, and not on its length. The second set of values has scattering in proportion to the density of states, which in doped crystals missed measurements by more, nearly always falling short, and sometimes had the wrong sign.", "The highest power factor is sought among the dopings of 10¹⁷ to 10²¹ per cm³ that give the coefficient the carriers' own sign, and leave the Fermi level within 0.5 eV of the gap.", "Doping only moves the Fermi level in the static crystal's bands, which is crude at 10²¹ per cm³. Phonon drag and polarons are left out, and whether the crystal can be so doped or so heated isn't calculated."], "caution": "Some of these results are doubtful; see the notes after them.", "structure": {"cell": {"a": 3.309, "c": 5.73}, "sites": [["Mg", "1a", 0, 0, 0], ["Zn", "2d", "1/3", "2/3", 0.3476], ["N", "2d", "1/3", "2/3", 0.7665]], "relaxed_in": "r²SCAN", "starting_structure": "a calculated one from the Alexandria database"}, "values": {"net_doping_per_cm3": [1e+18, 1e+19, 1e+20, 1e+21], "seebeck_coefficient_microvolt_per_K": {"300 K": [-251, -92, -25, null], "600 K": [-342, -161, -51, null], "900 K": [-398, -210, -75, null]}, "seebeck_coefficient_with_scattering_by_density_of_states_microvolt_per_K": {"300 K": [-202, -57, -8, null], "600 K": [-286, -110, -17, null], "900 K": [-338, -152, -29, null]}, "seebeck_coefficient_by_axis_microvolt_per_K": {"a": {"300 K": [-250, -91, -25, null], "600 K": [-340, -159, -50, null], "900 K": [-396, -208, -74, null]}, "c": {"300 K": [-253, -94, -26, null], "600 K": [-344, -163, -52, null], "900 K": [-401, -213, -77, null]}}, "conductivity_over_relaxation_time_1e18_per_ohm_m_s": {"300 K": [0.18, 1.7, 12, null], "600 K": [0.17, 1.6, 12, null], "900 K": [0.16, 1.5, 12, null]}, "conductivity_over_relaxation_time_by_axis_1e18_per_ohm_m_s": {"a": {"300 K": [0.17, 1.5, 11, null], "600 K": [0.15, 1.4, 11, null], "900 K": [0.14, 1.3, 10, null]}, "c": {"300 K": [0.21, 2.0, 15, null], "600 K": [0.2, 1.9, 15, null], "900 K": [0.19, 1.8, 15, null]}}, "undoped_seebeck_coefficient_microvolt_per_K": {"900 K": -601}, "undoped_seebeck_coefficient_with_scattering_by_density_of_states_microvolt_per_K": {"900 K": -787}, "undoped_seebeck_coefficient_by_axis_microvolt_per_K": {"a": {"900 K": -524}, "c": {"900 K": -728}}, "undoped_conductivity_over_relaxation_time_1e18_per_ohm_m_s": {"900 K": 0.00089}, "undoped_conductivity_over_relaxation_time_by_axis_1e18_per_ohm_m_s": {"a": {"900 K": 0.00084}, "c": {"900 K": 0.001}}, "undoped_carriers_of_each_sign_per_cm3": {"900 K": 5000000000000000.0}, "fermi_level_above_the_conduction_band_bottom_eV": {"300 K": [0.0, 0.1, 0.42, null], "600 K": [-0.07, 0.08, 0.41, null], "900 K": [-0.16, 0.04, 0.4, null]}, "conductivity_mass_in_electron_masses": {"300 K": [0.15, 0.17, 0.23, null], "600 K": [0.17, 0.18, 0.23, null], "900 K": [0.18, 0.19, 0.24, null]}, "seebeck_mass_in_electron_masses": {"300 K": [0.15, 0.15, 0.18, null], "600 K": [0.15, 0.16, 0.18, null], "900 K": [0.16, 0.16, 0.19, null]}, "highest_power_factor_over_relaxation_time_1e10_W_per_m_K2_s": {"300 K": 1.5, "600 K": 4.2, "900 K": 7.6}, "doping_at_that_power_factor_per_cm3": {"300 K": 5e+18, "600 K": 1e+19, "900 K": 3e+19}, "seebeck_coefficient_at_that_power_factor_microvolt_per_K": {"300 K": -137, "600 K": -135, "900 K": -134}, "gap_of_these_bands_eV": 1.45}, "ground_state": {"method": "r²SCAN", "program": "dft", "energy_above_hull_meV_per_atom": 30, "magnetic_order": "none"}, "notes_on_the_results": {"notes": ["The bands are r²SCAN's, corrected by a fit to HSE06's own levels at 68 k-points. Near the edges the fit misses a point that is left out of it by about 5 meV, on average.", "The bands have a gap of 1.45 eV, against a gap of 0.68 eV in r²SCAN with spin–orbit coupling.", "Within 0.3 eV of their bottom, the conduction bands have minima at Γ (one valley).", "The undoped values hang on the gap, and the coefficient above all on the assumption that electrons and holes have the same relaxation time. At 900 K they hold only for a perfect crystal, since a real one's defects can outnumber so few carriers. At 900 K the coefficient can be tens of μV/K off, since the sums count no state over 18 kT from the Fermi level. At 300 and 600 K the gap is too wide for the sums to give them.", "A null Seebeck coefficient at one doping is where the Fermi level would lie over 0.5 eV beyond the gap, which wasn't calculated.", "The remaining notes are on the crystal's structure and ground state.", "At its size, the gap in r²SCAN is typically 20 to 40% too narrow, by our tests, and can be under half the real one."]}, "run_times": {"this_property": ["r²SCAN+SOC single point with band energies (5 atoms, 375 k-points, bands at 94 k-points): 8 s on 16 vCPUs (AMD EPYC).", "r²SCAN+SOC single point with band energies, 4 runs (5 atoms, 375 k-points): from 8 s (bands at 24 k-points) to 10 s (bands at 28 k-points) on 4 vCPUs (AMD EPYC), summing to 36 s.", "Gaussian-process model of a hybrid's correction to the bands, 3 runs: 1 to 2 s each on 4 vCPUs (AMD EPYC), summing to 4 s.", "HSE06+SOC single point with band energies, 2 runs (5 atoms, 196 k-points, light settings): 36 s (bands at 22 k-points) and 44 s (bands at 18 k-points) on 16 vCPUs (AMD EPYC).", "BoltzTraP2, band interpolation and Boltzmann transport (5 atoms, 6 bands, 136 irreducible k-points): 11 s on 4 vCPUs (AMD EPYC).", "BoltzTraP2, band interpolation and search for valleys (5 atoms, 6 bands, 136 irreducible k-points): 7 s on 4 vCPUs (AMD EPYC).", "Together these used 27 vCPU-minutes."]}}